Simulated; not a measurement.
{"formula": "Na6MgS4", "space_group": "P6_3mc", "property": "point defect", "of": {"defect": "Mg on Na's site", "site": ["Na", "6c", 0.146, 0.854, 0]}, "method": {"name": "r²SCAN supercell at one k-point, searched from several starting structures in PBEsol, corrected for its size, and set against HSE06's band edges", "program": "VASP 6.6.1, with our DFT code for the band edges and the permittivity, and pydefect 0.10.1 for the correction"}, "notes": ["Aligned by the mean electrostatic potential, HSE06's valence-band top lies 0.42 eV below r²SCAN's, and its conduction-band bottom 0.04 eV below r²SCAN's, whose gap is 3.18 eV with the supercell's settings. Unless it is said below, a deep level stays put while those edges move, so its depth changes by that edge's shift.", "The remaining notes are on the crystal's structure and ground state.", "The gap in r²SCAN is typically 20 to 30% too narrow, by our tests."], "caution": "Some of these results are doubtful; see the notes after them.", "values": {"host_band_gap_eV": 3.56, "stable_charges": [1, 0], "transition_levels": [{"charges": "+1/0", "above_valence_band_eV": 3.49, "below_conduction_band_eV": 0.07, "kind": "shallow donor"}], "formation_energy_with_fermi_level_at_valence_band_top_eV": {"+1": -2.45, "0": 1.04, "-1": 5.21}, "formation_energy_with_fermi_level_in_mid_gap_eV": -0.67, "growth_for_these_energies": {"favours_the_defect": "most", "chemical_potentials_from_elements_at_0_K_eV": {"Mg": 0.0, "Na": -0.23}, "in_equilibrium_with": ["elemental Mg", "solid Na₂Mg₂S₃ from OQMD"]}, "opposite_growth": {"chemical_potentials_from_elements_at_0_K_eV": {"Mg": -3.26, "Na": -1.81}, "in_equilibrium_with": ["solid Na₂S₂ from the Materials Project", "solid Na₂S from the Materials Project"], "adds_to_formation_energy_eV": 1.68}}, "structure": {"cell": {"a": 9.001, "c": 6.933}, "sites": [["Na", "6c", 0.146, 0.854, 0], ["Na", "6c", 0.467, 0.533, 0.3301], ["Mg", "2b", "1/3", "2/3", 0.713], ["S", "2b", "1/3", "2/3", 0.0632], ["S", "6c", 0.1856, 0.8144, 0.6041]], "relaxed_in": "r²SCAN", "starting_structure": "a guess, made by putting other elements into another crystal's structure, and relaxing or resizing it with learned potentials"}, "ground_state": {"method": "r²SCAN", "program": "our DFT code", "energy_above_hull_meV_per_atom": 0, "magnetic_order": "none"}, "notes_on_the_results": {"notes": ["Charges from +1 to −1 were calculated, in a supercell of 66 atoms whose images lie 11.4 Å apart. There, at one mean-value k-point, away from Γ, VASP relaxed 13 defect structures with PBEsol, and then, with r²SCAN, the best at each charge that the defect held. A relaxation stops, often at its first step in the second functional, once it is predicted to gain under 4 meV more in the first or 8 meV in the second, and that gain is counted. One that runs out of steps may have up to 50 meV left. The size correction (after Kumagai and Oba) uses a static permittivity of 7.9. Of two sites it is on the one that is lowest at a charge of +1, by 0.33 eV in PBEsol. Its other charges were started only there, and on another site its levels may differ.", "The level (+1/0) is shallow: no deeper state of its electron was found by a search that began in PBEsol, and a hydrogen-like model with a calculated band mass of 0.32 free-electron masses binds it by roughly 0.069 eV. No negative state was found to be stable in the gap (though the crossing (+1/−1) lies only 0.27 eV inside the conduction band).", "At a charge of +1, it has 4 S at 2.51 to 2.56 Å and 2 Na at 3.22 to 3.26 Å, where Na had 4 S at 2.74 to 2.95 Å and 2 Na at 3.24 Å, and lies 0.3 Å off the site.", "At a charge of −1 it or the atoms near it can rearrange, but the best such structure that was found misses being stable by 0.60 eV where it comes nearest: it has 3 S at 2.66 to 2.79 Å and 2 Na at 3.04 to 3.07 Å, where Na had 4 S at 2.74 to 2.95 Å and 2 Na at 3.24 Å (of which 2 Na are now 3.55 Å away and 1 S is now 4.09 Å away), and lies 1.1 Å off the site.", "With the Fermi level less than 2.45 eV above the valence-band top its energy is below zero, so it would form until it had pushed the Fermi level back.", "Only the nearest neighbours are listed, so longer bonds may be left out. HSE06 often makes so wide a gap too narrow, by a few tenths of an eV or, in the widest, by over 2 eV, so levels may lie further from one edge or both than is given, and one just inside the true gap may be missed. The edges' error also passes into the formation energies of charged states, and of those with a shallow or localised carrier."], "on_the_method": {"known_error": "This sort of defect wasn't checked systematically, but donors' levels deeper than 0.1 eV were 0.4 eV from measured ones on average, and anion vacancies' 0.6 eV; formation energies were 0.5 eV off for Schottky and Frenkel pairs, nearly all in halides, and a like calculation of neutral oxygen vacancies was 0.8 eV off."}}, "run_times": {"this_property": ["Our DFT code, r²SCAN single point (22 atoms, 36 k-points): 21 s on 4 vCPUs (Intel Xeon).", "Our DFT code, HSE06 single point (22 atoms, 12 k-points): 41 s on 16 vCPUs (Intel Xeon).", "Our DFT code, r²SCAN single point with band energies (22 atoms, 80 k-points, bands at 4 k-points): 26 s on 4 vCPUs (Intel Xeon).", "Our DFT code, r²SCAN DFPT Γ-point phonons, permittivity and Born charges with their ground state (22 atoms, 36 k-points, further k-points of its own for the field's response): 86 s on 16 vCPUs (Intel Xeon).", "pydefect, finite-size charge corrections, 12 runs: 2 to 7 s each on 4 vCPUs (AMD EPYC), summing to 38 s.", "Its runs, timed or not, include those on the perfect crystal, and any on an element, but not those behind its hull of competing phases."]}}